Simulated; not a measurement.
{"title": "H₂O adding across the Si–N back bond (to *NH) of (*N)₂(*NH)SiCl, on β-Si₃N₄(0001) with 6.0 NH₂ and 6.0 NH per nm²", "sort": "addition across a back bond", "process": "chemical etching, by neutral molecules or atoms in a vacuum, with no ions, light or solvent", "equation": "(*N)₂(*NH)SiCl + H₂O(g) → (*N)₂SiCl(OH)···*NH₂", "notation": "A star marks an atom that is bound to the rest of the solid, a dot a dangling bond, and (g) one molecule or atom in the gas.", "surface": "β-Si₃N₄(0001) with 6.0 NH₂ and 6.0 NH per nm². On the reacting Si atom, Cl took the place of NH₂.", "molecules": ["H₂O, water"], "series": [{"series": "A molecule breaks one of a surface atom's bonds (the proton's relay: none; the surface: β-Si₃N₄(0001) with 6.0 NH₂ and 6.0 NH per nm²; the site: 1; the bond: to *NH (a back bond); the atom's end groups: Cl; the atom's bonds to the solid: 3)", "what_changes": "the etchant", "here": "H₂O"}, {"series": "A molecule breaks one of a surface atom's bonds (the etchant: H₂O; the proton's relay: none; the surface: β-Si₃N₄(0001) with 6.0 NH₂ and 6.0 NH per nm²; the site: 1; the bond: to *NH (a back bond); the atom's bonds to the solid: 3)", "what_changes": "the atom's end groups", "here": "Cl"}, {"series": "A molecule breaks one of a surface atom's bonds (the etchant: H₂O; the proton's relay: none; the atom's end groups: Cl; the atom's bonds to the solid: 3; the kind of bond: one to the solid)", "what_changes": "the surface and its site, and where an atom has unlike bonds the one that breaks", "here": "β-Si₃N₄(0001) with 6.0 NH₂ and 6.0 NH per nm²; site 1; (*N)₂(*NH)SiCl; bond to *NH (a back bond)"}], "method": {"slab": "The slab was cut from the bulk crystal, with five atomic planes. Its lowest layers are held at the bulk's places, and their cut bonds are capped with H. Its top was annealed with the learned potential PET-MAD-S 1.6, and r²SCAN+rVV10 then chose among several forms. For this record DFT relaxed all but the 60 held atoms of the slab's 157 (Si₄₅N₆₈H₄₃Cl), in a periodic cell of 13.16 by 13.16 Å at 120° (1.50 nm²) that is 25 Å high. The cell's sides and the held atoms' places were set beforehand, with our DFT code, another plane-wave PAW code.", "dft": "Plane-wave PAW DFT in VASP 6.6.1, with a cutoff of 500 eV, the Γ point alone, Gaussian smearing of 0.01 eV and a dipole correction. Each gas is one molecule in a box, at the same cutoff. The PAW datasets are VASP's Cl_h, H_GW, N_GW_new, O_GW_new and Si, whose projectors are applied in real space on slabs. Structures were converged on r²SCAN+rVV10's own forces, to 0.03 eV/Å unless a doubt says otherwise, by our optimiser, in which a learned potential only chooses the next point. A few later relaxations took BFGS steps instead. Each energy is then a single point from a fresh start, with its total moment held at a whole number. Where a closed shell on a slab had orbitals that polarise easily, or a narrow gap, a start with opposed moments was tried too, and a triplet if that won, if the gap was narrow or, in r²SCAN+rVV10, if one atom had filled and empty levels close together. A molecule with a small gap was tried at other total moments. Other methods began from r²SCAN+rVV10's moments, and on a slab kept an open shell's total. The lowest state is given, and that search can miss a lower one. The values in HSE06-D3(BJ), rev-vdW-DF2 and RPBE are such single points on r²SCAN+rVV10's structures, and not those methods' own minima or saddles. RPBE has no dispersion term, so can put a state that dispersion binds, as it does a large adsorbed molecule, far too high. Short launches in RPBE start each run, seed its spins, and print the charges of r²SCAN+rVV10's orbitals, which they then hold still. Their energies and forces, of which VASP can warn, aren't used. HSE06's exact exchange is on VASP's coarser grid (PRECFOCK = Fast), which by an estimate puts about 1% of such cases off by 0.02 to 0.05 eV, or over 10% of a small value.", "search": "Paths were searched with the potential PET-MAD (PET-MAD-S 1.6, learned from r²SCAN without spin), with D3(BJ) added. From 1 choice of reacting atoms it relaxed 179 poses with the bonds half made, tried to climb from 27 of them to saddles, and drove the bonds from 16 other starts, and found 29 paths, repeats included. 3 of the lowest paths were then tried in DFT. The record gives one that runs downhill from the gas if there is one, and otherwise the lowest, preferring those without side reactions. Each saddle has a negative curvature in DFT, and was followed down on both sides. A lower path, or another reaction altogether, may exist. Any barrier between the gas and the path's start wasn't searched for in DFT. Beside those counts, a second search from 40 new starts, with another learned potential, offered DFT one further path. The path that is given came from it. The lowest product was also sought by a second search, from new starts. DFT also relaxed an adsorbed form that was built from a like step's. That gave the adsorbed complex.", "clusters": "A value “on a cluster” is the slab's in HSE06-D3(BJ), plus the named method's less HSE06-D3(BJ)'s on H10ClN3OSi2, which is cut from each structure around the reacting atoms, with H on its 7 cut bonds. A gas is its own cluster. Those runs are PySCF's, all-electron and scalar-relativistic (X2C), with density fitting and no counterpoise correction. The functionals are in x2c-TZVPPall with added diffuse functions, and the VV10 and rVV10 terms are evaluated on densities that were converged without them. CCSD(T) is on restricted Hartree–Fock orbitals in x2c-TZVPPall, with a frozen core, and without the empty natural orbitals that MP2 and HSE06 hardly fill. MP2 adds those orbitals and the step to x2c-QZVPPall with diffuse functions, without extrapolating. Whatever the cluster leaves out, such as most of a molecule's binding by dispersion, stays the hybrid's. As a test of the cut, the change from r²SCAN+rVV10 to HSE06-D3(BJ) in the reaction energy differs by 0.03 eV between cluster and slab, or 2% of that value. In six steps of deposition, ωB97M-V's values on a cluster lay a mean 0.07 eV (6%) from its values on the whole slab in our DFT code, mostly binding more, and 0.19 eV (25%) for one adsorption.", "zero_point_terms": "They are harmonic, from the vibrations of 10 atoms at and around the reacting bonds, with all the others held. DFT's are from central differences of 0.03 Å, which soften the turning of an X–H, so that a free H₂'s or HF's reads up to about 200i cm⁻¹. "}, "known_errors": ["Where 17 saddles from the same search were set against experiments, mostly for small molecules on silicon and metals, r²SCAN+rVV10's energy from the gas was off by 0.38 eV on average (70% of their mean size), and too low in 16. Against seven measured activation energies of eliminations from silanes, halodisilanes and germanes in the gas, r²SCAN+rVV10 with zero-point terms was off by 0.18 eV on average (8%), and missed our mark on the changes between like reactions (0.28 eV off, or about 100% of their mean size). On those molecules ωB97M-V (7%) and CCSD(T) (5%) met our marks. The highest step of one atom's removal didn't predict the measured activation energies of eight whole etches of Si and SiO₂, and missed our mark. Three of those, all by halogens or their atoms, had a stage for which no path to a stable product was found, and the other five were off by 0.8 eV on average (about 80%). These checks, and any counts of repeated searches, are from calculations in our DFT code, another code. The quickest 26 of 28 steps that were searched afresh in both codes had the same sort of outcome, though in one a search found only a part of the path. Their r²SCAN+rVV10 barriers and other energies differed by a mean 0.018 eV (under 2%), and by at most 0.05 eV but for two reaction energies (0.13 and 0.28 eV), whose searches probably found different products. The other 2 weren't compared.", "In a random 44 steps with a whole barrier, a harder search from another seed moved that by a mean 0.04 eV (3%), and lowered no highest saddle by over 0.05 eV, but in two it found only a barrier 0.3 or 0.5 eV (5 or 48%) higher. Of eight with a partial or stray path, it lowered one by 1.05 eV (75% of those barriers' mean). Of 11 with no barrier, it gave a saddle in one. ", "Energies are electronic ones, extrapolated to no smearing, with no zero-point, thermal or entropy terms and no spin–orbit coupling. They hold for this slab and coverage, and the slab's size wasn't varied for this case."], "doubts": ["The crystal's own narrow channels run straight through the slab, to its held back.", "Some of these results are doubtful; see the notes after them."], "reacting_bonds": {"mechanism_searched": "The reacting Si atom gains OH, and its N gains H. The learned potential found no product in which those two stay apart, so they may keep a dative bond (···).", "site_and_mechanism": "directly", "bonds_to_form": ["Si85–O158", "N99–H159"], "bonds_to_break": ["O158–H159"], "bonds_free_to_break_or_stay": ["Si85–N99"]}, "outcome": "One saddle was found on the path. The reacting atom loses a halogen on the way, so the path doesn't end in the named product.", "values": [{"quantity": "barrier, on a path to another product", "definition": "The energy of the saddle less that of the adsorbed complex. The path itself starts 0.20 eV above the latter, and no barrier between those two was calculated.", "eV": {"r²SCAN+rVV10": 1.89, "CCSD(T) on a cluster": null, "HSE06-D3(BJ)": 1.95, "rev-vdW-DF2": 1.78, "RPBE": 2.11, "ωB97M-V on a cluster": null}, "agreement": "The slab's 3 methods with dispersion span 0.17 eV, or 9% of r²SCAN+rVV10's value.", "zero_point_term_to_add_eV": {"r²SCAN+rVV10": -0.11}}, {"quantity": "saddle's energy from the gas, on a path to another product", "definition": "The energy of the saddle less that of the reactants apart. It's negative where the saddle lies below the gas's level.", "eV": {"r²SCAN+rVV10": 1.34, "CCSD(T) on a cluster": 1.64, "HSE06-D3(BJ)": 1.47, "rev-vdW-DF2": 1.32, "RPBE": 2.06, "ωB97M-V on a cluster": 1.54}, "agreement": "The slab's 3 methods with dispersion agree on the sign, and span 0.15 eV, or 11% of r²SCAN+rVV10's value. RPBE, without dispersion, has the same sign as r²SCAN+rVV10.", "zero_point_term_to_add_eV": {"r²SCAN+rVV10": -0.01}}, {"quantity": "reverse barrier, with further reactions", "definition": "The energy of the saddle less that of the path's end. It isn't that of the equation as written, since other bonds have changed too (in the path's end, Si85–Cl157 parted).", "eV": {"r²SCAN+rVV10": 2.46, "CCSD(T) on a cluster": 2.59, "HSE06-D3(BJ)": 2.5, "rev-vdW-DF2": 2.31, "RPBE": 2.57, "ωB97M-V on a cluster": 2.55}, "agreement": "The slab's 3 methods with dispersion span 0.19 eV, or 8% of r²SCAN+rVV10's value.", "zero_point_term_to_add_eV": {"r²SCAN+rVV10": -0.12}}, {"quantity": "adsorption energy", "definition": "The energy of the adsorbed complex less that of the reactants apart. It's negative where the gas binds, before it reacts. Only places near the reacting sites were searched.", "eV": {"r²SCAN+rVV10": -0.55, "CCSD(T) on a cluster": null, "HSE06-D3(BJ)": -0.48, "rev-vdW-DF2": -0.46, "RPBE": -0.05, "ωB97M-V on a cluster": null}, "agreement": "The slab's 3 methods with dispersion agree on the sign, and span 0.09 eV, or 16% of r²SCAN+rVV10's value. RPBE, without dispersion, has the same sign as r²SCAN+rVV10.", "zero_point_term_to_add_eV": {"r²SCAN+rVV10": 0.1}}, {"quantity": "reaction energy, with further reactions", "definition": "The energy of the path's end less that of the reactants apart. It's negative where the step releases energy. The product is the minimum in which this path ends, and may not be the lowest. It isn't that of the equation as written, since other bonds have changed too (in the path's end, Si85–Cl157 parted).", "eV": {"r²SCAN+rVV10": -1.12, "CCSD(T) on a cluster": -0.94, "HSE06-D3(BJ)": -1.03, "rev-vdW-DF2": -0.99, "RPBE": -0.52, "ωB97M-V on a cluster": -1.0}, "agreement": "The slab's 3 methods with dispersion agree on the sign, and span 0.13 eV, or 12% of r²SCAN+rVV10's value. RPBE, without dispersion, has the same sign as r²SCAN+rVV10.", "zero_point_term_to_add_eV": {"r²SCAN+rVV10": 0.11}}, {"quantity": "reaction energy to the lowest product found", "definition": "The same equation's energy, to the lowest product of a separate search over sites and conformers, which a learned potential proposed and DFT relaxed. No path to that product was calculated. This case's series take this value. Its route or site: directly. In it Si85 is bonded to O158, N79, N94, N99 and Cl157; N99 is bonded to H132, H159, Si72 and Si85; O158 is bonded to H160 and Si85; H159 is bonded to N99.", "eV": {"r²SCAN+rVV10": 0.96, "HSE06-D3(BJ)": 1.09, "rev-vdW-DF2": 0.98, "RPBE": 1.68}, "agreement": "The slab's 3 methods with dispersion agree on the sign, and span 0.13 eV, or 14% of r²SCAN+rVV10's value. RPBE, without dispersion, has the same sign as r²SCAN+rVV10."}], "notes": ["CCSD(T) on a cluster gave no energy for the adsorbed complex. That calculation wasn't run.", "ωB97M-V on a cluster gave no energy for the adsorbed complex. That calculation wasn't run."], "states": {"about": "All of these are r²SCAN+rVV10's, unless a key names another method. An atom's number is its place in the cell, and a bonded neighbour is any atom within about 1.3 times the sum of the covalent radii, which at a saddle can be a mere contact. Energies count from the surface before the step, with any arriving gas far away. An imaginary wavenumber is from DFT's curvature along a direction that the optimiser's model gave, so its size is roughly a lower limit. Stiff vibrations are the harmonic ones above 1300 cm⁻¹, of the atoms around the reacting bonds alone. A slab's gap and edges are those of the whole thin slab at its k-points, surface states and underside included, so they aren't the material's own. Where a molecule has no bound empty level, its LUMO is a state of its box. The dipole is the whole cell's, and is positive where its positive end is on top. Bader's charges are from VASP's smooth valence density, in basins that critic2 found, and in tests lay up to 0.23 e from those of our DFT code (about 6% of Si's, and 10% of H's). ", "in_order": [{"state": "the surface before the step", "is": "a minimum", "lengths_Å": {"Si85–N99": 1.69}, "stiff_vibrations_per_cm": [3387], "bonded_neighbours_Å": {"Si85": "N99 1.69, N94 1.71, N79 1.72, Cl157 2.10", "N99": "H132 1.02, Si85 1.69, Si72 1.72"}, "bader_charges_e": {"Si85": 3.05, "N99": -2.02}, "gap_eV": {"r²SCAN+rVV10": 3.91, "HSE06-D3(BJ)": 4.36}, "band_edges_from_the_vacuum_eV": {"r²SCAN+rVV10": {"highest_filled": -4.51, "lowest_empty": -0.6}, "HSE06-D3(BJ)": {"highest_filled": -5.13, "lowest_empty": -0.77}}, "dipole_e_Å": 0.53, "angles_deg": {"Si85–N99–Si72": 127}}, {"state": "the arriving gas", "is": "a molecule of H₂O", "lengths_Å": {"O158–H159": 0.96}, "stiff_vibrations_per_cm": [1629, 3778, 3882], "bonded_neighbours_Å": {"O158": "H159 0.96, H160 0.96", "H159": "O158 0.96"}, "bader_charges_e": {"O158": -1.25, "H159": 0.62}, "homo_lumo_gap_eV": {"r²SCAN+rVV10": 7.19, "HSE06-D3(BJ)": 7.95}}, {"state": "the adsorbed complex", "is": "a minimum off the path, the lowest that was found with the gas whole, which may lie at another site", "energy_eV": -0.55, "lengths_Å": {"O158–H159": 0.98, "H159–N134": 1.88, "H160–N148": 1.95}, "stiff_vibrations_per_cm": [1681, 3360, 3429, 3512], "bonded_neighbours_Å": {"N134": "H136 1.02, H138 1.02, Si87 1.75", "N148": "H154 1.02, H151 1.02, Si91 1.75", "O158": "H160 0.98, H159 0.98", "H159": "O158 0.98", "H160": "O158 0.98"}, "bader_charges_e": {"N134": -1.61, "N148": -1.63, "O158": -1.35, "H159": 0.64, "H160": 0.64, "sum over the atoms from the gas": -0.07}, "gap_eV": {"r²SCAN+rVV10": 4.05, "HSE06-D3(BJ)": 4.59}, "dipole_e_Å": 0.24}, {"state": "the path's start", "is": "a minimum", "energy_eV": -0.35, "lengths_Å": {"Si85–O158": 4.95, "N99–H159": 3.92, "O158–H159": 0.98, "Si85–N99": 1.7}}, {"state": "the saddle", "is": "a saddle", "energy_eV": 1.34, "lengths_Å": {"Si85–O158": 1.84, "N99–H159": 1.32, "O158–H159": 1.15, "Si85–N99": 1.83}, "angles_deg": {"H159–O158–Si85": 77, "N99–Si85–O158": 76, "O158–H159–N99": 131, "Si85–N99–H159": 74}, "imaginary_wavenumber_per_cm": 1074, "stiff_vibrations_per_cm": [1452, 1953, 2812, 3341], "bonded_neighbours_Å": {"Si85": "N94 1.74, N79 1.77, N99 1.83, O158 1.84, Cl157 2.39", "N99": "H132 1.02, H159 1.32, Si72 1.72, Si85 1.83", "O158": "H160 1.01, H159 1.15, Si85 1.84", "H159": "O158 1.15, N99 1.32"}, "bader_charges_e": {"Si85": 3.03, "N99": -1.95, "O158": -1.43, "H159": 0.58, "sum over the atoms from the gas": -0.19}, "gap_eV": {"r²SCAN+rVV10": 4.06, "HSE06-D3(BJ)": 4.56}, "dipole_e_Å": 0.29}, {"state": "the path's end", "is": "a minimum", "energy_eV": -1.12, "lengths_Å": {"Si85–O158": 1.61, "N99–H159": 1.07, "O158–H159": 2.54, "Si85–N99": 1.81}, "stiff_vibrations_per_cm": [1621, 2658, 3016, 3152], "bonded_neighbours_Å": {"Si85": "O158 1.61, N94 1.71, N79 1.72, N99 1.81", "N99": "H132 1.04, H159 1.07, Si72 1.80, Si85 1.81", "O158": "H160 0.99, Si85 1.61", "H159": "N99 1.07"}, "bader_charges_e": {"Si85": 3.12, "N99": -1.87, "O158": -1.52, "H159": 0.53, "sum over the atoms from the gas": -0.32}, "gap_eV": {"r²SCAN+rVV10": 4.38, "HSE06-D3(BJ)": 4.97}, "dipole_e_Å": -0.2, "other_bonds_since_the_reactants": "Si85–Cl157 parted"}]}, "structures": {"about": "Positions in Å of the reacting groups and the atoms that hold them, with the vacuum along +z. The minima and saddles are r²SCAN+rVV10's. The slab is periodic in its plane, so two bonded atoms may be printed a cell apart.", "the path's start": "Si72 -1.17 2.41 11.55; N79 1.96 1.38 11.57; Si85 1.52 2.25 12.98; N94 2.19 3.81 13.14; N99 -0.17 2.44 12.95; H132 -0.45 3.20 13.58; Cl157 2.02 1.33 14.81; O158 -0.75 -0.49 16.42; H159 -1.32 -0.02 15.77; H160 0.11 -0.07 16.30", "the saddle": "Si72 -1.20 2.45 11.52; N79 1.95 1.36 11.62; Si85 1.55 2.12 13.16; N94 2.17 3.75 13.16; N99 -0.21 2.53 12.92; H132 -0.56 3.23 13.59; Cl157 2.89 1.63 15.07; O158 0.66 0.74 13.98; H159 -0.18 1.32 13.44; H160 1.12 -0.11 13.66", "the path's end": "Si72 -1.21 2.42 11.50; N79 1.94 1.37 11.56; Si85 1.58 2.20 13.03; N94 2.17 3.80 13.12; N99 -0.21 2.45 12.99; H132 -0.39 3.34 13.50; Cl157 4.18 0.15 15.43; O158 1.69 1.39 14.42; H159 -0.70 1.76 13.64; H160 2.53 1.03 14.80"}, "notes_on_the_results": {"doubts": ["By the path's end, Si85–Cl157 parted too. The equation doesn't show that, and the energies include it."]}, "run_times": ["search for the lowest product with the learned potential PET-MAD and D3(BJ), 2 runs (160 atoms): 590 to 1,050 s each on 16 vCPUs (AMD EPYC).", "search for the step's paths with the learned potential PET-MAD and D3(BJ) (160 atoms): 3,720 s on 16 vCPUs (AMD EPYC).", "starts for a second search with the learned potential PET-MAD and D3(BJ) (160 atoms): 785 s on 8 vCPUs (AMD EPYC).", "searches for saddles and their ends with a learned potential, and not DFT (160 atoms): 66 s on one shared H100.", "single points on a second search's paths with the learned potential PET-MAD and D3(BJ) (160 atoms): 106 s on 4 vCPUs (AMD EPYC).", "first guesses at the step's saddles with the learned potential PET-MAD and D3(BJ) (160 atoms): 680 s on 16 vCPUs (AMD EPYC).", "relaxations with a learned potential, and not DFT (160 atoms): 60 s on one shared H100.", "single points of a molecule or a capped cluster in HSE06-D3(BJ), ωB97M-V, r²SCAN+rVV10, in a triple-zeta basis, in PySCF, 4 runs (3 to 17 atoms): 12 to 139 s each on 8 vCPUs (AMD EPYC).", "CCSD(T) of a molecule or a capped cluster in a triple-zeta basis, with MP2 in a quadruple-zeta one, in PySCF, 2 runs (3 to 14 atoms): 6 to 112 s each on 8 vCPUs (AMD EPYC).", "CCSD(T) of a molecule or a capped cluster in a triple-zeta basis, with MP2 in a quadruple-zeta one, in PySCF, 2 runs (17 atoms): 216 to 227 s each on 16 vCPUs (AMD EPYC)."]}